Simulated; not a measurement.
{"formula": "Sb2S3", "space_group": "Pnma", "property": "a dopant's or impurity's charge states, levels and formation energy", "of": {"defect": "Pd on Sb's site", "site": ["Sb", "4c", 0.3524, 0.25, 0.9652]}, "series": ["Guests on Sb's site in Sb2S3 (Pnma)", "Pd on Sb's site in different crystals"], "results": {"r²SCAN+rVV10": {"method": {"name": "r²SCAN+rVV10 supercell at one k-point, searched from several starting structures in PBEsol, corrected for its size, and set against HSE06's band edges, with the energies of the states that are stable or nearly so from a larger supercell of 120 atoms at four k-points", "program": "VASP 6.6.1 for the supercells and the alignment of the band edges, and our DFT code for the host's permittivities, gap in HSE06 and competing phases, with our own scripts for the search, the relaxations and the size correction", "known_error": "As it's run here, against 33 measured levels of 4d and 5d metals on a site (21 in Si or Ge), this method was 0.18 eV off on average, or 14% of the gap (35% at worst), and mostly too high, where guessing mid-gap is 26% off. Any that it didn't find in the gap (5) count as at its edge. That passed our mark. The tests of the method as it's run here weren't blind: the calculation, and our rules for which values count, were refined after results on those cases had been seen, though nothing was fitted to them. Formation energies were checked only for 8 interstitial 3d metals in Si, and were 0.43 eV (16%) from measured ones on average, and mostly too low.", "formation_energies": "They are VASP's, all shifted by under 0.01 eV, which is our DFT code's difference from it on single points at a charge of −1, each with its own elements. That is because VASP's PAW files here are lighter."}, "values": {"host_band_gap_in_HSE06_eV": 1.83, "stable_charges": [1, 0, -1, -3], "transition_levels": [{"charges": "+1/0", "above_valence_band_eV": 0.37, "below_conduction_band_eV": 1.46}, {"charges": "0/-1", "above_valence_band_eV": 0.8, "below_conduction_band_eV": 1.03}, {"charges": "-1/-3", "above_valence_band_eV": 1.28, "below_conduction_band_eV": 0.55}], "formation_energy_with_fermi_level_at_valence_band_top_eV": {"+1": 0.76, "0": 1.14, "-1": 1.93, "-2": 3.51, "-3": 4.48}, "formation_energy_with_fermi_level_in_mid_gap_eV": 1.02, "growth_for_these_energies": {"favours_the_defect": "most", "chemical_potentials_from_elements_at_0_K_eV": {"Pd": -0.85, "Sb": -0.66}, "in_equilibrium_with": ["solid PdS₂ from the Materials Project", "solid PdS from the Materials Project"]}, "unpaired_electrons": {"+1": 0, "0": 1, "-1": 0, "-3": 0}, "capture_of_a_carrier": {"check_of_the_relaxation_energy": {"method": "r²SCAN+rVV10 in VASP, on its own structures, corrected for each cell's size", "in_the_first_supercell_at_one_k_point_eV": 0.45, "in_120_atoms_with_four_k_points_eV": 0.46}, "charge_before": -3, "captures": "hole", "zero_phonon_line_eV": 0.97, "relaxation_energy_eV": 0.45, "mean_phonon_energy_meV": null, "huang_rhys_factor": null, "classical_barrier_to_nonradiative_capture_eV": null, "emission_peak_if_radiative_eV": 0.52, "emission_width_at_300_K_eV": null}}, "bader_charges": {"method": "Bader's partition of r²SCAN+rVV10's density in our DFT code, on VASP's structures and spins, in units of e. They are usually much smaller than formal charges.", "by_the_cell's_charge": {"+1": {"guest": 0.58, "atom_that_it_replaces": 1.29, "nearest_neighbours": [{"element": "S", "count": 5, "mean_charge": -0.63, "in_the_perfect_crystal": -0.86}]}, "0": {"guest": 0.54, "atom_that_it_replaces": 1.29, "nearest_neighbours": [{"element": "S", "count": 5, "mean_charge": -0.7, "in_the_perfect_crystal": -0.86}]}, "−1": {"guest": 0.43, "atom_that_it_replaces": 1.29, "nearest_neighbours": [{"element": "S", "count": 4, "mean_charge": -0.73, "in_the_perfect_crystal": -0.85}]}, "−3": {"guest": 0.0, "atom_that_it_replaces": 1.29, "nearest_neighbours": [{"element": "Sb", "count": 2, "mean_charge": 1.16, "in_the_perfect_crystal": 1.28}, {"element": "S", "count": 3, "mean_charge": -0.83, "in_the_perfect_crystal": -0.88}]}}}, "second_code": {"method": "Our DFT code repeated the stable states in r²SCAN+rVV10 as single points on VASP's structures and spins, with its own PAW files and its own energies of the elements. It then searched each for a lower electronic state, with the spin free and the atoms held. The structures, the band edges, any change in a larger supercell and any hydrogen-like estimate are taken from the first calculation, so those aren't checked.", "levels_above_valence_band": {"(+1/0)": {"VASP_eV": 0.37, "dft_eV": 0.37, "difference_as_percent_of_the_gap": 0.1}, "(0/−1)": {"VASP_eV": 0.8, "dft_eV": 0.79, "difference_as_percent_of_the_gap": -0.4}, "(−1/−3)": {"VASP_eV": 1.28, "dft_eV": 1.28, "difference_as_percent_of_the_gap": 0.4}}, "formation_energy_from_the_elements_in_mid_gap": {"VASP_eV": 0.82, "dft_eV": 0.82, "difference_as_percent": -0.1}, "search_by_charge": {"+1": "It found no state more than 0.05 eV lower.", "0": "It found no state more than 0.05 eV lower.", "−1": "It found no state more than 0.05 eV lower.", "−3": "It found no state more than 0.05 eV lower."}}, "g0w0": {"method": "Our DFT code ran G₀W₀ from r²SCAN, without spin–orbit coupling, on the host's own cell, with a k-mesh of 4×2×2, and on the defect's closed shells, with the supercell's 60 sites and one k-point. A closed shell's quasiparticle gives the level with the atoms held, and our own code corrects that for the cell's size, taking its charge as a point. VASP's energy of the relaxation that follows is added where an electron leaves, and subtracted where one arrives. A level that takes several electrons at once is the mean of its steps. These levels weren't converged in the cell's size or checked against measurements, and a d or f level can depend strongly on the functional from which G₀W₀ starts.", "host's_gap_eV": 1.91, "levels": {"(+1/0)": {"r²SCAN+rVV10's_level_as_percent_of_HSE06's_gap": 20, "G₀W₀'s_level_above_its_valence_band_eV": 0.36, "as_percent_of_its_gap": 19, "steps": [{"from_charge": 1, "to_charge": 0, "G₀W₀'s_level_with_the_atoms_held_eV": 0.75, "change_in_a_larger_supercell_eV": 0.01}]}, "(0/−1)": {"r²SCAN+rVV10's_level_as_percent_of_HSE06's_gap": 44, "G₀W₀'s_level_above_its_valence_band_eV": 0.73, "as_percent_of_its_gap": 39, "steps": [{"from_charge": -1, "to_charge": 0, "G₀W₀'s_level_with_the_atoms_held_eV": 0.15, "r²SCAN+rVV10's_relaxation_energy_eV": 0.53, "change_in_a_larger_supercell_eV": 0.06}]}, "(−1/−3)": {"r²SCAN+rVV10's_level_as_percent_of_HSE06's_gap": 70, "G₀W₀'s_level_above_its_valence_band_eV": 1.31, "as_percent_of_its_gap": 69, "steps": [{"from_charge": -1, "to_charge": -2, "G₀W₀'s_level_with_the_atoms_held_eV": 1.86, "r²SCAN+rVV10's_relaxation_energy_eV": 0.27, "change_in_a_larger_supercell_eV": 0.09}, {"from_charge": -3, "to_charge": -2, "G₀W₀'s_level_with_the_atoms_held_eV": 0.45, "r²SCAN+rVV10's_relaxation_energy_eV": 0.45, "change_in_a_larger_supercell_eV": 0.03}]}}}}, "HSE06": {"method": {"name": "HSE06 supercell at one k-point, with the atoms relaxed from where r²SCAN+rVV10 left them after a search in PBEsol, and also from where the other hybrid did, and corrected for its size, with r²SCAN+rVV10's changes of energy in a larger supercell of 120 atoms at four k-points", "program": "Our DFT code, after the semilocal runs in VASP 6.6.1, with our own scripts for the search, the relaxations and the size correction", "known_error": "As it's run here, against 33 measured levels of 4d and 5d metals on a site (21 in Si or Ge), this method was 0.12 eV off on average, or 10% of the gap (32% at worst), and mostly too high, where guessing mid-gap is 26% off. Any that it didn't find in the gap (6) count as at its edge. That passed our mark. The tests of the method as it's run here weren't blind: the calculation, and our rules for which values count, were refined after results on those cases had been seen, though nothing was fitted to them."}, "values": {"host_band_gap_eV": 1.84, "stable_charges": [1, 0, -1, -3], "transition_levels": [{"charges": "+1/0", "above_valence_band_eV": 0.22, "below_conduction_band_eV": 1.62}, {"charges": "0/-1", "above_valence_band_eV": 0.61, "below_conduction_band_eV": 1.23}, {"charges": "-1/-3", "above_valence_band_eV": 1.34, "below_conduction_band_eV": 0.49}]}}, "DD-RSH-CAM": {"method": {"name": "DD-RSH-CAM supercell at one k-point, with the atoms relaxed from where r²SCAN+rVV10 left them after a search in PBEsol, and also from where the other hybrid did, and from its own state with a further hole, and corrected for its size, with r²SCAN+rVV10's changes of energy in a larger supercell of 120 atoms at four k-points", "program": "Our DFT code, after the semilocal runs in VASP 6.6.1, with our own scripts for the search, the relaxations and the size correction", "known_error": "As it's run here, against 31 measured levels of 4d and 5d metals on a site (21 in Si or Ge), this method was 0.17 eV off on average, or 13% of the gap (32% at worst), and mostly too high, where guessing mid-gap is 25% off. Any that it didn't find in the gap (6) count as at its edge. That passed our mark. It gave no value for 2 more. The tests of the method as it's run here weren't blind: the calculation, and our rules for which values count, were refined after results on those cases had been seen, though nothing was fitted to them."}, "values": {"host_band_gap_eV": 1.81, "stable_charges": [1, 0, -1, -3], "further_charges_may_be_stable": true, "transition_levels": [{"charges": "+1/0", "above_valence_band_eV": 0.15, "below_conduction_band_eV": 1.66}, {"charges": "0/-1", "above_valence_band_eV": 0.56, "below_conduction_band_eV": 1.26}, {"charges": "-1/-3", "above_valence_band_eV": 1.35, "below_conduction_band_eV": 0.46}], "capture_of_a_carrier": {"check_of_the_relaxation_energy": {"method": "r²SCAN+rVV10 in VASP, on its own structures, corrected for each cell's size", "in_the_first_supercell_at_one_k_point_eV": 0.59, "in_120_atoms_with_four_k_points_eV": 0.55}, "charge_before": 0, "captures": "electron", "zero_phonon_line_eV": 1.26, "relaxation_energy_eV": 0.68, "mean_phonon_energy_meV": 24, "huang_rhys_factor": 28.6, "classical_barrier_to_nonradiative_capture_eV": 0.12, "emission_peak_if_radiative_eV": 0.58, "emission_width_at_300_K_eV": 0.46}}}}, "formation_energy_from_the_elements_in_mid_gap": {"about": "The guest comes from its element at 0 K, and any atom that it replaces returns to its own, so no compound limits their chemical potentials. The Fermi level is in the middle of HSE06's gap, and each method has its own lowest charge there. The elements have r²SCAN's structures and magnetic orders in each method, but for weak moments and moves worth under 0.05 eV, and any change that r²SCAN found in a larger supercell is added in each, unless the notes on HSE06 say otherwise. Unless it's noted otherwise, the r²SCAN and rev-vdW-DF2 values are VASP's, shifted by our DFT code's difference from it on single points in r²SCAN. The HSE06 value comes from the same code and supercells as its levels, with no dispersion forces. The rev-vdW-DF2 value comes from single points in VASP on r²SCAN's structures and spins, at each charge within 0.5 eV of the lowest in r²SCAN. HSE06's and rev-vdW-DF2's formation energies haven't been checked against measurements. HSE06's value rests on elemental Pd, and a hybrid is poorly suited to a metal with partly filled d bands.", "r²SCAN+rVV10": {"program": "VASP, shifted towards our DFT code", "charge": -1, "energy_eV": 0.82}, "HSE06": {"program": "our DFT code", "charge": -1, "energy_eV": 0.34, "by_charge_with_fermi_level_at_valence_band_top_eV": {"+1": 0.43, "0": 0.65, "−1": 1.26, "−3": 3.94}}, "rev-vdW-DF2": {"program": "VASP, shifted towards our DFT code", "charge": -1, "energy_eV": 0.99}, "agreement": {"on_the_sign": "they agree", "spread_eV": 0.65, "spread_as_percent_of_the_mean_size": 91}}, "explaining_quantities": {"about": "These are for the first supercell, and the charges that came out stable, except those whose energy is only an estimate. Each functional relaxes from the last one's structure, and stops once it's predicted to gain under 8 meV more (16 in r²SCAN, after its first step), so distances may be a few hundredths of an Å off its own minimum, or still the last one's. One k-point can split bonds that should be equal, by as much as 6% for a soft centre in a narrow gap, and so a splitting of that size doesn't show a real distortion. A guest's move off its site may be false too. Orbitals are Kohn–Sham ones at the supercell's one k-point, which misses the band edges, and count from that functional's own valence-band top with no correction for the cell's charge, so they aren't transition levels. The nearest atoms needn't all be bonded.", "host_band_edges_on_r²SCAN+rVV10's_structure_with_the_mean_potentials_aligned": {"r²SCAN+rVV10": {"valence_band_top_eV": 0.0, "conduction_band_bottom_eV": 1.45}, "HSE06": {"valence_band_top_eV": -0.23, "conduction_band_bottom_eV": 1.6}}, "host_static_permittivity_in_r²SCAN_principal_values": [11.1, 76.5, 126.2], "r²SCAN+rVV10": {"moments_and_shares": "within VASP's atomic spheres", "nearest_atoms_of_the_replaced_atom_Å": {"S": [2.47, 2.68, 2.68, 2.84, 2.84]}, "by_charge": {"+1": {"nearest_atoms_Å": {"S": [2.29, 2.39, 2.4, 2.41, 2.41]}, "guest_off_its_site_Å": 0.36, "largest_move_of_a_host_atom_Å": 0.38, "the_cell's_moment_μB": 0, "highest_filled_orbital": {"eV": -0.14, "percent_on_the_guest": 1}, "lowest_empty_orbital": {"eV": 0.33, "percent_on_the_guest": 40}}, "0": {"nearest_atoms_Å": {"S": [2.4, 2.4, 2.41, 2.41, 2.49]}, "guest_off_its_site_Å": 0.35, "largest_move_of_a_host_atom_Å": 0.4, "the_cell's_moment_μB": 1, "moment_on_the_guest_μB": 0.35, "highest_filled_orbital": {"eV": -0.01, "percent_on_the_guest": 32}, "lowest_empty_orbital": {"eV": 0.82, "percent_on_the_guest": 47}}, "-1": {"nearest_atoms_Å": {"S": [2.38, 2.38, 2.39, 2.39, 2.97]}, "guest_off_its_site_Å": 0.17, "largest_move_of_a_host_atom_Å": 0.67, "the_cell's_moment_μB": 0, "highest_filled_orbital": {"eV": 0.22, "percent_on_the_guest": 45}, "lowest_empty_orbital": {"eV": 1.33, "percent_on_the_guest": 44}}, "-3": {"nearest_atoms_Å": {"S": [2.29, 2.6, 2.6], "Sb": [2.67, 2.67]}, "guest_off_its_site_Å": 1.53, "largest_move_of_a_host_atom_Å": 0.92, "the_cell's_moment_μB": 0, "highest_filled_orbital": {"eV": 0.43, "percent_on_the_guest": 36}, "lowest_empty_orbital": {"eV": 1.73, "percent_on_the_guest": 3}}}}, "HSE06": {"moments_and_shares": "Hirshfeld's and Voronoi's, in our DFT code", "nearest_atoms_of_the_replaced_atom_Å": {"S": [2.44, 2.67, 2.67, 2.82, 2.83]}, "by_charge": {"+1": {"nearest_atoms_Å": {"S": [2.26, 2.37, 2.38, 2.39, 2.39]}, "guest_off_its_site_Å": 0.36, "largest_move_of_a_host_atom_Å": 0.38, "the_cell's_moment_μB": 0, "highest_filled_orbital": {"eV": -0.19, "percent_on_the_guest": 0}, "lowest_empty_orbital": {"eV": 0.77, "percent_on_the_guest": 30}}, "0": {"nearest_atoms_Å": {"S": [2.38, 2.39, 2.4, 2.4, 2.48]}, "guest_off_its_site_Å": 0.35, "largest_move_of_a_host_atom_Å": 0.4, "the_cell's_moment_μB": 1, "moment_on_the_guest_μB": 0.38, "highest_filled_orbital": {"eV": -0.18, "percent_on_the_guest": 7}, "lowest_empty_orbital": {"eV": 1.28, "percent_on_the_guest": 34}}, "-1": {"nearest_atoms_Å": {"S": [2.38, 2.38, 2.38, 2.39, 2.94]}, "guest_off_its_site_Å": 0.19, "largest_move_of_a_host_atom_Å": 0.7, "the_cell's_moment_μB": 0, "highest_filled_orbital": {"eV": -0.03, "percent_on_the_guest": 14}, "lowest_empty_orbital": {"eV": 1.88, "percent_on_the_guest": 26}}, "-3": {"nearest_atoms_Å": {"S": [2.29, 2.59, 2.59], "Sb": [2.67, 2.68]}, "guest_off_its_site_Å": 1.48, "largest_move_of_a_host_atom_Å": 0.92, "the_cell's_moment_μB": 0, "highest_filled_orbital": {"eV": 0.34, "percent_on_the_guest": 19}, "lowest_empty_orbital": {"eV": 2.14, "percent_on_the_guest": 1}}}}, "DD-RSH-CAM": {"moments_and_shares": "Hirshfeld's and Voronoi's, in our DFT code", "nearest_atoms_of_the_replaced_atom_Å": {"S": [2.44, 2.67, 2.67, 2.82, 2.83]}, "by_charge": {"+1": {"nearest_atoms_Å": {"S": [2.26, 2.37, 2.38, 2.39, 2.4]}, "guest_off_its_site_Å": 0.36, "largest_move_of_a_host_atom_Å": 0.38, "the_cell's_moment_μB": 0, "highest_filled_orbital": {"eV": -0.21, "percent_on_the_guest": 0}, "lowest_empty_orbital": {"eV": 0.8, "percent_on_the_guest": 28}}, "0": {"nearest_atoms_Å": {"S": [2.39, 2.39, 2.4, 2.4, 2.48]}, "guest_off_its_site_Å": 0.35, "largest_move_of_a_host_atom_Å": 0.4, "the_cell's_moment_μB": 1, "moment_on_the_guest_μB": 0.4, "highest_filled_orbital": {"eV": -0.2, "percent_on_the_guest": 1}, "lowest_empty_orbital": {"eV": 1.33, "percent_on_the_guest": 33}}, "-1": {"nearest_atoms_Å": {"S": [2.38, 2.39, 2.39, 2.4, 2.95]}, "guest_off_its_site_Å": 0.19, "largest_move_of_a_host_atom_Å": 0.7, "the_cell's_moment_μB": 0, "highest_filled_orbital": {"eV": -0.08, "percent_on_the_guest": 6}, "lowest_empty_orbital": {"eV": 1.91, "percent_on_the_guest": 24}}, "-3": {"nearest_atoms_Å": {"S": [2.29, 2.61, 2.61], "Sb": [2.67, 2.68]}, "guest_off_its_site_Å": 1.49, "largest_move_of_a_host_atom_Å": 0.93, "the_cell's_moment_μB": 0, "highest_filled_orbital": {"eV": 0.26, "percent_on_the_guest": 15}, "lowest_empty_orbital": {"eV": 2.13, "percent_on_the_guest": 1}}}}}, "structure": {"host": {"relaxed_in": "r²SCAN+rVV10", "relaxed_by": "our DFT code", "cell": {"a": 11.467, "b": 3.841, "c": 11.223}, "sites": [["Sb", "4c", 0.029, 0.25, 0.1735], ["Sb", "4c", 0.3524, 0.25, 0.9652], ["S", "4c", 0.0497, 0.25, 0.6223], ["S", "4c", 0.2047, 0.25, 0.3092], ["S", "4c", 0.3759, 0.25, 0.561]], "starting_structure": "a calculated one from the Materials Project"}, "defect_in_r²SCAN+rVV10": {"supercell_vectors_Å": [[0.0, 0.0, -11.223], [0.0, -11.467, 0.0], [-11.522, 0.0, 0.0]], "the_16_nearest_atoms_from_the_guest_by_charge_Å": {"+1": [["S", -0.01, 2.08, -0.96], ["S", 1.66, -0.81, -1.5], ["S", -1.69, -0.82, -1.49], ["S", 1.71, 0.73, 1.54], ["S", -1.68, 0.73, 1.57], ["S", 1.9, -2.91, 1.14], ["S", -1.93, -2.93, 1.15], ["Sb", -1.91, 3.12, 0.79], ["Sb", 1.89, 3.14, 0.77], ["Sb", 3.76, -0.35, 0.09], ["Sb", -3.77, -0.36, 0.1], ["Sb", 1.89, 1.11, -3.23], ["Sb", -1.92, 1.11, -3.24], ["S", -3.86, 1.92, -0.89], ["S", 3.87, 1.92, -0.92], ["S", 0.0, -2.04, 3.95]], "0": [["S", 1.67, -0.85, -1.49], ["S", -1.68, -0.86, -1.48], ["S", -1.68, 0.75, 1.56], ["S", 1.71, 0.75, 1.54], ["S", 0.0, 2.26, -1.04], ["S", 1.9, -2.9, 1.18], ["Sb", -1.87, 3.11, 0.71], ["Sb", 1.88, 3.12, 0.69], ["S", -1.96, -2.92, 1.19], ["Sb", -3.73, -0.33, 0.1], ["Sb", 3.74, -0.34, 0.09], ["Sb", 1.89, 1.07, -3.17], ["Sb", -1.91, 1.07, -3.17], ["S", -3.86, 1.92, -0.91], ["S", 3.87, 1.92, -0.93], ["S", -0.01, -0.03, -4.45]], "-1": [["S", 1.67, -0.78, -1.51], ["S", -1.7, -0.77, -1.48], ["S", -1.66, 0.88, 1.47], ["S", 1.67, 0.88, 1.47], ["S", 0.0, 2.69, -1.25], ["S", 1.91, -2.74, 1.16], ["S", -2.0, -2.76, 1.17], ["Sb", 3.7, -0.19, 0.08], ["Sb", 1.81, 3.2, 0.51], ["Sb", -1.82, 3.21, 0.54], ["Sb", -3.74, -0.2, 0.09], ["Sb", 1.85, 1.17, -3.12], ["Sb", -1.9, 1.16, -3.14], ["S", -0.03, -1.83, 3.92], ["S", -0.02, 0.11, -4.46], ["S", 3.85, 2.04, -0.99]], "-3": [["S", 0.02, 1.06, -2.03], ["S", 1.91, -0.44, 1.72], ["S", -1.88, -0.4, 1.76], ["Sb", 1.87, 1.79, 0.66], ["Sb", -1.86, 1.8, 0.67], ["S", 1.89, -2.18, -1.79], ["S", -1.88, -2.19, -1.8], ["S", 0.03, 2.62, 2.47], ["Sb", 1.87, -0.21, -3.29], ["Sb", -1.87, -0.22, -3.31], ["Sb", 0.01, 0.57, 3.93], ["S", -3.78, 0.76, -1.07], ["Sb", 3.71, -1.53, -0.18], ["S", 3.81, 0.76, -1.07], ["Sb", -3.73, -1.55, -0.23], ["S", 0.04, 4.52, -0.5]]}}}, "notes": {"on all the methods": ["Charges from +1 to −3 were calculated, in a supercell of 60 atoms whose images lie 11.2 Å apart. There, at one mean-value k-point, away from Γ, VASP relaxed 119 defect structures with PBEsol, and then, with r²SCAN+rVV10, the best at each charge that the defect held. A relaxation stops, often at its first step in the second functional, once it is predicted to gain under 4 meV more in the first or 8 meV in the second (16 after its first step), and that gain is counted. One that runs out of steps may have up to 50 meV left. The size correction (after Kumagai and Oba) uses a static permittivity of 11 to 126 by axis. Of the structures in PBEsol, 52 began from random distortions on the reported site, at charges of +1, 0, −1, −2 and −3. Where PBEsol left other forms near the best there, the lowest few were relaxed in r²SCAN+rVV10 too. Last, eight in PBEsol began from the best structure of a nearby charge. That stage, with its finds carried to nearby charges, lowered the first supercell's own state by 0.10 eV at −3. Since the first supercell's size can decide between close structures, three more of them, at charges of +1 and −3, were relaxed in r²SCAN+rVV10 in a larger one too. No clearly lower state came of that. Each of two sites of Sb had its own search through the charges. The numbers here are for the site Sb2, on which the defect costs least in r²SCAN+rVV10, to within 0.05 eV, at a charge of 0.", "The levels on the other site are only for information, and are from r²SCAN+rVV10's energies in the first supercell, counted from HSE06's valence-band top. On Sb1 it costs 0.29 eV less in mid-gap, and has (+3/+1) at 0.11 eV; (+1/−1) at 0.43 eV; (−1/−3) at 1.21 eV.", "Only the nearest neighbours are listed, so longer bonds may be left out.", "An element's sites are numbered in the order in which the structure lists them.", "Every value leaves out spin–orbit coupling, which in r²SCAN+rVV10 narrows the host's gap by 0.06 eV (4%).", "The host was relaxed with its symmetry kept. On a coarser k-mesh that both codes took, VASP's gap with the supercell's PAW files differs from our DFT code's in HSE06 by −0.042 eV (−2.3%), and in DD-RSH-CAM by −0.082 eV (−4.5%). The conduction-band bottom is set by our DFT code's gap, so depths below it from VASP's cells would change by as much against VASP's own.", "DD-RSH-CAM's share of exact exchange comes from the electronic permittivity in r²SCAN, and wasn't made self-consistent. Fitted to the screening in the random-phase approximation on r²SCAN's bands, its inverse range is 1.24 Å⁻¹.", "The search can still miss a lower structure. In 91 settled defects of a random sample, twelve further random starting structures at each charge that they held lowered the least energy at some Fermi level by over 0.1 eV in 11, in r²SCAN's first supercell. The median of those falls was 0.4 eV (17% of the gap), and the largest 1.9 eV. Counting unstable charges too, 27 of 424 states fell by over 0.1 eV. This record's values include no such further random structures.", "At a charge of −3, the stage with random starts replaced the search's earlier state, for a gain of under 0.5 eV. That earlier state may not have gone on to any larger supercell or hybrid, where it could be the lower. ", "To scale any error here, 0.1 eV is 5.5% of this crystal's gap in HSE06. The tests and other runs of ours that the methods' notes cite mostly used earlier builds of the programs."], "on r²SCAN+rVV10": ["Aligned by the mean electrostatic potential, HSE06's valence-band top lies 0.23 eV below r²SCAN+rVV10's, and its conduction-band bottom 0.15 eV above r²SCAN+rVV10's, whose gap is 1.45 eV with the supercell's settings. Unless it is said below, a deep level stays put while those edges move, so its depth changes by that edge's shift.", "With r²SCAN+rVV10, VASP also relaxed the states that are stable or nearly so in a larger supercell, of 120 atoms whose images lie 16.0 Å apart, and corrected them likewise. That changed their energies by −0.05 eV at +1, −0.05 eV at 0, +0.01 eV at −1, +0.10 eV at −2 and +0.13 eV at −3. In that cell they and the perfect crystal were last relaxed with four k-points in place of one, which by itself changed their energies by up to 0.01 eV. The results include those changes, while the structures and the relaxation that follows a capture are the first cell's. Any other charge takes the change of the nearest one that was repeated. Counting from the valence-band top, the first cell alone gave (+1/0) at 0.37 eV; (0/−1) at 0.74 eV; (−1/−3) at 1.22 eV.", "The level (−1/−3) takes more than one electron at once (negative U), and there the charge −2 lies 0.30 eV higher.", "At a charge of −1, it has 4 S at 2.39 Å, where Sb had 5 S at 2.47 to 2.84 Å (of which 1 S is now 2.97 Å away). At a charge of 0, with one unpaired electron and 81% of the atoms' spin on one Pd and one S, it has 5 S at 2.40 to 2.49 Å, where Sb had 5 S at 2.47 to 2.84 Å, and lies 0.3 Å off the site. At a charge of +1, it has 5 S at 2.29 to 2.41 Å, where Sb had 5 S at 2.47 to 2.84 Å, and lies 0.4 Å off the site. At a charge of −3, it has 3 S at 2.29 to 2.60 Å and 2 Sb at 2.67 Å, where Sb had 5 S at 2.47 to 2.84 Å (of which 2 S are now 3.40 Å away), and lies 1.5 Å off the site, and one S atom has moved 0.9 Å away from the defect's site.", "At a charge of −3 the defect can capture a hole from the valence-band top, which frees 0.97 eV. The atoms then move, by 17.8 amu^½ Å in mass-weighted distance, and give 0.45 eV to phonons, so the emission peaks at 0.52 eV. Of that relaxation, 0.08 eV is the correction for the cell's size, mostly for the ions' polarisation beyond it. The motion and its forces are only those within the cell. Any error in HSE06's gap passes into these energies. So this capture's relaxation probably includes a step from one well to another, which one pair of parabolas doesn't describe, and no phonon energy, Huang–Rhys factor, barrier or width is given. This capture is at the level (−2/−3), 0.97 eV above the valence-band top and 0.85 eV below the conduction-band bottom. That isn't among the levels above, since the state at a charge of −2 misses being stable by 0.30 eV where it comes nearest. In that state, with one unpaired electron and 57% of the atoms' spin on one Pd, it has 4 S at 2.35 to 2.60 Å and 1 Sb at 2.83 Å, where Sb had 5 S at 2.47 to 2.84 Å (of which 1 S is now 3.61 Å away), and lies 0.9 Å off the site. With the atoms held, the captured hole's level lies near its band as the supercell's own run has that, which needn't be at the edge from which these energies count. So it may be mixed with that band's states, which would weaken the forces, and the phonons' energy, the Huang–Rhys factor and any emission's width aren't settled. This isn't the light of a transition within Pd's own d or f shells, which wasn't calculated. In our tests of an earlier version of this method in GaN, emission peaks were 0.15 to 0.9 eV too low, or 4 to 26% of its gap.", "Where Pd has a partly filled d or f shell, its levels are less sure, since r²SCAN misplaces such a shell.", "With the Fermi level less than 0.33 eV below the conduction-band bottom its energy is below zero, so it would form until it had pushed the Fermi level back.", "The chemical potentials rest on energies at 0 K in r²SCAN+rVV10, by our DFT code, of the elements, the host and any competing phases, each relaxed within its symmetry and searched for lower magnetic states in small cells. Those phases were picked from lists of known and predicted crystals by earlier calculations and learned potentials' estimates, so one may have been missed. Unmeasured cells that seem to be only the host with a little of the guest weren't counted."], "on HSE06": ["Our DFT code then relaxed the perfect cell and seven of the defect's structures in HSE06, on the same lattice but without dispersion forces. The perfect cell's atoms moved by up to 0.03 Å, which gained 0.14 eV, and the defect's structures were given the same moves beforehand. The valence-band top and the gap of 1.84 eV are HSE06's by our DFT code for the crystal's own cell, whose atoms were relaxed likewise, but on a k-mesh and with its symmetry kept. That widened the gap by 0.01 eV.", "At each structure's end our DFT code searched for a lower electronic state, with the net spin free. The atoms were held in that search, so it can miss a state that is lower only once they have moved. For the states that count it found none more than 0.03 eV lower.", "At a charge of −2 the defect was also relaxed from the structure and spin that it first had in DD-RSH-CAM, which gave no clearly lower state that it holds tightly.", "With r²SCAN+rVV10, VASP also relaxed the states that are stable or nearly so in a larger supercell, of 120 atoms whose images lie 16.0 Å apart, and corrected them likewise. That changed their energies by −0.05 eV at +1, −0.05 eV at 0, +0.01 eV at −1, +0.10 eV at −2 and +0.13 eV at −3. In that cell they and the perfect crystal were last relaxed with four k-points in place of one, which by itself changed their energies by up to 0.01 eV. HSE06 wasn't run in that cell, and its energies at those charges are given the same changes. Any other charge takes the change of the nearest one that was repeated.", "As the Fermi level rises through the gap, the defect's charge goes from +1 to 0, then −1, then −3. (+1/0) lies 0.22 eV above the valence-band top and 1.62 eV below the conduction-band bottom. (0/−1) lies 0.61 eV above the valence-band top and 1.23 eV below the conduction-band bottom. (−1/−3) lies 1.34 eV above the valence-band top and 0.49 eV below the conduction-band bottom. It takes more than one electron at once (negative U), and there the charge −2 lies 0.23 eV higher.", "Counting from the valence-band top, the study from r²SCAN+rVV10's energies, in HSE06's gap of 1.83 eV on r²SCAN's structure, has (+1/0) at 0.37 eV; (0/−1) at 0.79 eV; (−1/−3) at 1.28 eV.", "At a charge of −1, it has 4 S at 2.38 Å, where Sb had 5 S at 2.43 to 2.83 Å (of which 1 S is now 2.94 Å away). At a charge of 0, with one unpaired electron and 76% of the atoms' spin on one S and one Pd, it has 5 S at 2.38 to 2.48 Å, where Sb had 5 S at 2.43 to 2.83 Å, and lies 0.4 Å off the site. At a charge of +1, it has 5 S at 2.26 to 2.39 Å, where Sb had 5 S at 2.43 to 2.83 Å, and lies 0.4 Å off the site. At a charge of −3, it has 3 S at 2.29 to 2.59 Å and 2 Sb at 2.67 Å, where Sb had 5 S at 2.43 to 2.83 Å (of which 2 S are now 3.39 Å away), and lies 1.5 Å off the site, and one S atom has moved 0.9 Å away from the defect's site.", "The defect's own relaxation in HSE06 gained 0.01 eV at +1, 0.01 eV at 0, 0.04 eV at −1, 0.07 eV at −2 and 0.03 eV at −3.", "The following capture's numbers are only for information, and aren't settled, since one of its two states isn't counted as stable. At a charge of −3 the defect can capture a hole from the valence-band top, which frees 1.11 eV. The atoms then move, by 17.8 amu^½ Å in mass-weighted distance, and give 0.72 eV to phonons, so the emission peaks at 0.39 eV. Of that relaxation, 0.08 eV is the correction for the cell's size, mostly for the ions' polarisation beyond it. The motion and its forces are only those within the cell. Any error in HSE06's gap passes into these energies. So this capture's relaxation probably includes a step from one well to another, which one pair of parabolas doesn't describe, and no phonon energy, Huang–Rhys factor, barrier or width is given. This capture is at the level (−2/−3), 1.11 eV above the valence-band top and 0.73 eV below the conduction-band bottom. That isn't among the levels above, since the state at a charge of −2 misses being stable by 0.23 eV where it comes nearest. In that state, with one unpaired electron and 56% of the atoms' spin on one Pd, it has 4 S at 2.39 to 2.59 Å, where Sb had 5 S at 2.43 to 2.83 Å (of which 1 S is now 3.54 Å away), and lies 0.8 Å off the site.", "Where Pd has a partly filled d or f shell, its levels are less sure, since its starting structures and spins come from semilocal functionals, and a hybrid too can misplace such a shell.", "The search can miss holes that are trapped on separate anions, and the hybrid was given a further start for them only where its notes say so, on one choice of atoms. So a state with several holes may lie lower than any here, by some tenths of an eV or more, which would move or add levels on the valence band's side."], "on DD-RSH-CAM": ["Our DFT code then relaxed the perfect cell and eight of the defect's structures in DD-RSH-CAM, on the same lattice but without dispersion forces. The perfect cell's atoms moved by up to 0.03 Å, which gained 0.10 eV, and the defect's structures were given the same moves beforehand. The valence-band top and the gap of 1.81 eV are DD-RSH-CAM's by our DFT code for the crystal's own cell, whose atoms were relaxed likewise, but on a k-mesh and with its symmetry kept. That widened the gap by 0.01 eV. DD-RSH-CAM's share of exact exchange falls from 100% at short range to 9% at long range, which is the inverse of the crystal's electronic permittivity, and is half way between at 0.4 Å.", "At each structure's end our DFT code searched for a lower electronic state, with the net spin free. The atoms were held in that search, so it can miss a state that is lower only once they have moved. For the states that count it found none more than 0.03 eV lower.", "At a charge of −2 the defect was also relaxed from the structure and spin that it first had in HSE06, which gave no clearly lower state that it holds tightly. At a charge of +1 the defect was also relaxed from this hybrid's state at a charge of 0, with a further hole put on another S nearby, which gave no clearly lower state with that hole trapped.", "With r²SCAN+rVV10, VASP also relaxed the states that are stable or nearly so in a larger supercell, of 120 atoms whose images lie 16.0 Å apart, and corrected them likewise. That changed their energies by −0.05 eV at +1, −0.05 eV at 0, +0.01 eV at −1, +0.10 eV at −2 and +0.13 eV at −3. In that cell they and the perfect crystal were last relaxed with four k-points in place of one, which by itself changed their energies by up to 0.01 eV. DD-RSH-CAM wasn't run in that cell, and its energies at those charges are given the same changes. Any other charge takes the change of the nearest one that was repeated.", "As the Fermi level rises through the gap, the defect's charge goes from +1 to 0, then −1, then −3. (+1/0) lies 0.15 eV above the valence-band top and 1.66 eV below the conduction-band bottom. (0/−1) lies 0.56 eV above the valence-band top and 1.26 eV below the conduction-band bottom. (−1/−3) lies 1.35 eV above the valence-band top and 0.46 eV below the conduction-band bottom. It takes more than one electron at once, but there the charge −2 lies 0.07 eV higher, so near that a negative U isn't shown.", "Counting from the valence-band top, the study from r²SCAN+rVV10's energies, in HSE06's gap of 1.8 eV, has (+1/0) at 0.37 eV; (0/−1) at 0.79 eV; (−1/−3) at 1.28 eV. That puts (+1/0) 1.45 eV, (0/−1) 1.03 eV and (−1/−3) 0.55 eV below HSE06's conduction-band bottom.", "At a charge of −1, it has 4 S at 2.39 Å, where Sb had 5 S at 2.44 to 2.83 Å (of which 1 S is now 2.95 Å away). At a charge of 0, with one unpaired electron and 79% of the atoms' spin on one Pd and one S, it has 5 S at 2.39 to 2.48 Å, where Sb had 5 S at 2.44 to 2.83 Å, and lies 0.4 Å off the site. At a charge of +1, it has 5 S at 2.26 to 2.40 Å, where Sb had 5 S at 2.44 to 2.83 Å, and lies 0.4 Å off the site. At a charge of −3, it has 3 S at 2.29 to 2.61 Å and 2 Sb at 2.68 Å, where Sb had 5 S at 2.44 to 2.83 Å (of which 2 S are now 3.39 Å away), and lies 1.5 Å off the site, and one S atom has moved 0.9 Å away from the defect's site.", "The defect's own relaxation in DD-RSH-CAM gained 0.01 eV at +1, 0.01 eV at 0, 0.03 eV at −1, 0.17 eV at −2 and 0.03 eV at −3.", "At a charge of 0 the defect can capture an electron from the conduction-band bottom, which frees 1.26 eV. The atoms then move, by 4.8 amu^½ Å in mass-weighted distance, and give 0.68 eV to phonons, so the emission peaks at 0.58 eV. Of that relaxation, 0.15 eV is the correction for the cell's size, mostly for the ions' polarisation beyond it. The motion and its forces are only those within the cell. By the forces that set off that motion, the phonons' mean energy is 24 meV, and so the Huang–Rhys factor is 29. That makes the band 0.30 eV wide at half its height in the cold, and 0.46 eV at 300 K. The two states' parabolas cross 0.12 eV up, which is the classical barrier to capture without light. Any error in DD-RSH-CAM's gap passes into these energies. Stiff modes rule the phonons' mean energy, so the Huang–Rhys factor is a lower bound. This isn't the light of a transition within Pd's own d or f shells, which wasn't calculated. This hybrid's light, as it's calculated here, wasn't checked against measurement.", "Where Pd has a partly filled d or f shell, its levels are less sure, since its starting structures and spins come from semilocal functionals, and a hybrid too can misplace such a shell.", "The search can miss holes that are trapped on separate anions, and the hybrid was given a further start for them only where its notes say so, on one choice of atoms. So a state with several holes may lie lower than any here, by some tenths of an eV or more, which would move or add levels on the valence band's side.", "A further hole began with its spin parallel to the others. "]}, "run_times": ["HSE06 single point, with a search for lower states, in our DFT code, 2 runs (60 atoms): 306 to 365 s each on 8 vCPUs (AMD EPYC, Intel Xeon).", "HSE06 relaxation, with a search for lower states, in our DFT code, 8 runs (60 atoms): 215 to 1,585 s each on 8 vCPUs (AMD EPYC, Intel Xeon).", "HSE06 band edges of the host in our DFT code, 2 runs (20 atoms): 41 to 46 s each on 16 vCPUs (AMD EPYC).", "HSE06 relaxation of the host's own cell in our DFT code (20 atoms): 162 s on 8 vCPUs (Intel Xeon).", "DD-RSH-CAM single point, with a search for lower states, in our DFT code, 2 runs (60 atoms): 157 to 331 s each on 8 vCPUs (AMD EPYC).", "DD-RSH-CAM relaxation, with a search for lower states, in our DFT code, 9 runs (60 atoms): 509 to 3,646 s each on 8 vCPUs (AMD EPYC, Intel Xeon).", "DD-RSH-CAM band edges of the host in our DFT code, 2 runs (20 atoms): 74 to 147 s each on 16 vCPUs (Intel Xeon).", "DD-RSH-CAM relaxation of the host's own cell in our DFT code (20 atoms): 129 s on 8 vCPUs (AMD EPYC).", "HSE06 single point of a reference in our DFT code, 2 runs (1 to 2 atoms): 12 to 64 s each on 8 vCPUs (AMD EPYC, Intel Xeon).", "r²SCAN+rVV10 single point, with a search for lower states, in our DFT code, 5 runs (60 atoms): 37 to 150 s each on 8 vCPUs (AMD EPYC, Intel Xeon).", "r²SCAN+rVV10 single point of a reference in our DFT code, 2 runs (1 to 2 atoms): 4 to 18 s each on 8 vCPUs (Intel Xeon).", "G₀W₀ of the host in our DFT code (20 atoms): 43 s on 16 vCPUs (AMD EPYC).", "G₀W₀ of a doped supercell in our DFT code, 3 runs (60 atoms): 63 to 83 s each on 16 vCPUs (AMD EPYC)."]}